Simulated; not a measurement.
{"formula": "HfZrPt2Cu2In2", "space_group": "P-4m2", "property": "Bader charges", "method": {"name": "r²SCAN, with Bader's analysis of the density", "program": "our DFT code", "known_error": "In our tests on over 100 crystals, our DFT code's and VASP's mean charges of an element differed by 0.01 e in the median, and by about 0.3 e at most, in perchlorates, where our DFT code's match a calculation with all the electrons."}, "notes": ["Sites are numbered by element in the order of the structure's list, and are given only where an element's atoms differ by 0.05 e or more.", "A Bader charge is not an oxidation state: in a salt it's usually smaller, and in an alloy it also counts how the atoms share the space.", "Our own script averages the atoms' charges, and gives any maximum of the density on a bond between two like atoms of a non-metal or metalloid to those atoms.", "Electrons between the atoms, as in an electride, count as an atom's unless the density has a maximum there.", "The values leave out spin–orbit coupling."], "structure": {"cell": {"a": 4.588, "c": 6.498}, "sites": [["Hf", "1a", 0, 0, 0], ["Zr", "1c", 0.5, 0.5, 0.5], ["Pt", "2g", 0, 0.5, 0.2461], ["Cu", "2g", 0, 0.5, 0.7559], ["In", "1b", 0.5, 0.5, 0], ["In", "1d", 0, 0, 0.5]], "relaxed_in": "r²SCAN", "starting_structure": "a calculated one from the Open Quantum Materials Database"}, "values": {"mean_charges_e": {"Hf": 1.71, "Zr": 1.66, "Pt": -1.69, "Cu": -0.36, "In": 0.36}, "charges_of_unlike_sites_e": {"In1": 0.39, "In2": 0.33}, "mean_basin_volumes_Å3": {"Hf": 13.4, "Zr": 13.6, "Pt": 23.3, "Cu": 14.7, "In": 16.9}}, "ground_state": {"method": "r²SCAN", "program": "our DFT code", "energy_above_hull_meV_per_atom": 37, "magnetic_order": "none"}, "run_times": {"this_property": ["Our DFT code, r²SCAN single point with Bader charges (8 atoms, 640 k-points): 45 s on 4 vCPUs (AMD EPYC)."]}}